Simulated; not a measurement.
{"formula": "Cr3Ni5", "space_group": "Cmmm", "property": "electric field gradients and quadrupole couplings", "method": {"name": "r²SCAN", "program": "our DFT code", "known_error": "In our tests on 74 crystals, none a known magnet or with a U, 83 quadrupole couplings lay typically 10% from the measured ones, but small ones can be far off, and in four salts with nearly degenerate d orbitals Fe's Mössbauer splittings were mostly 1.6 to 3 times too large."}, "notes": ["The gradients are for atoms at rest. Vzz is the tensor's principal value of largest size. A coupling is the size of eQVzz/h, for the isotope's tabulated quadrupole moment Q (Stone, IAEA, INDC(NDS)-0833, 2021). A site's number counts its element's sites in the structure's order.", "The gradients are those of the magnetic state, whose order, uneven filling of the orbitals or slight distortion can give a site a gradient or an asymmetry that the structure's symmetry forbids. Where it makes a site's atoms differ, the largest is given. An NQR line leaves out the hyperfine field of that order, which would split it.", "The remaining notes are on the crystal's structure and ground state.", "r²SCAN puts the magnetic metals Cr, Fe and Co too low in energy beside many of their compounds, so one that has been made can seem unstable, most of all where that element is among its competing phases.", "r²SCAN can give a metal moments that are too large, or that the real one lacks, and can choose the wrong order.", "r²SCAN's large moments on Cr made several metals' volumes over 5% too large in our tests."], "caution": "Some of these results are doubtful; see the notes after them.", "structure": {"cell": {"a": 7.112, "b": 7.225, "c": 3.537}, "sites": [["Cr", "2a", 0, 0, 0], ["Cr", "4h", 0.252, 0, 0.5], ["Ni", "2b", 0.5, 0, 0], ["Ni", "4e", 0.25, 0.25, 0], ["Ni", "4j", 0, 0.2538, 0.5]], "relaxed_in": "r²SCAN", "starting_structure": "a calculated one from the Alexandria database"}, "values": {"sites": {"Cr1": {"Vzz_1e21_V_per_m2": -0.19, "asymmetry": 0.07, "Vzz_axis": "along a", "isotope": "53Cr", "quadrupole_coupling_size_MHz": 0.701, "highest_NQR_line_MHz": 0.351}, "Cr2": {"Vzz_1e21_V_per_m2": -0.65, "asymmetry": 0.93, "Vzz_axis": "along c", "isotope": "53Cr", "quadrupole_coupling_size_MHz": 2.37, "highest_NQR_line_MHz": 1.35}, "Ni1": {"Vzz_1e21_V_per_m2": 0.17, "asymmetry": 0.5, "isotope": "61Ni", "quadrupole_coupling_size_MHz": 0.678, "highest_NQR_line_MHz": 0.353}, "Ni2": {"Vzz_1e21_V_per_m2": 1.11, "asymmetry": 0.99, "isotope": "61Ni", "quadrupole_coupling_size_MHz": 4.35, "highest_NQR_line_MHz": 2.5}, "Ni3": {"Vzz_1e21_V_per_m2": 0.72, "asymmetry": 0.25, "isotope": "61Ni", "quadrupole_coupling_size_MHz": 2.83, "highest_NQR_line_MHz": 1.43}}}, "ground_state": {"method": "r²SCAN", "program": "our DFT code", "energy_above_hull_meV_per_atom": 34, "magnetic_order": "ferrimagnetic"}, "notes_on_the_results": {"notes": ["At Cr1, a coarser mesh of k-points changes the gradient by 9%.", "By Löwdin's projections, Cr1's d orbitals hold 5.11 electrons, and dxy + dx²−y² − (dxz + dyz)/2 − dz² is −0.07, with z along the axis of Vzz; Cr2's d orbitals hold 5.17 electrons, and dxy + dx²−y² − (dxz + dyz)/2 − dz² is −0.05, with z along the axis of Vzz. These counts move charge from anions to cations, so they compare only between sites with like neighbours, and to about 0.03 electron. A positive imbalance makes Vzz more positive, but uneven p orbitals, which aren't counted, often outweigh it.", "The gradient at Ni1, Ni2 and Ni3 is less sure than the known error says. In our repeats of gradients over 0.3 × 10²¹ V/m² that passed our other checks, our DFT code's and VASP's sizes differed by over a quarter at 17 of 48 sites of Ni and 12 of 44 of Ir, against 4% of all others.", "At Ni1, Ni2 and Ni3, a coarser mesh of k-points may change the gradient by up to a quarter, or by 0.04 × 10²¹ V/m² where it is small.", "Where the asymmetry is near 1, Vzz's sign and axis say little."]}, "run_times": {"this_property": ["Our DFT code, r²SCAN single point with electric field gradients, 2 runs (8 atoms, spin-polarised): 72 s (1,944 k-points) and 1.7 min (4,096 k-points) on 16 vCPUs (AMD EPYC).", "Our DFT code, r²SCAN single point (8 atoms, 1,008 k-points, spin-polarised): 53 s on 16 vCPUs (AMD EPYC).", "Together these used 61 vCPU-minutes."]}}